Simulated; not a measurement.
{"formula": "YOs2", "space_group": "P6_3/mmc", "property": "orbital make-up of the electronic states", "method": {"name": "r²SCAN, with Löwdin's projections of the states", "program": "our DFT code", "known_error": "In our tests on 61 crystals, our DFT code and VASP agreed within 0.05 eV on a centre and 1 point on a share nine times in ten, but another choice of orbitals often changes a share by 10 to 60% of itself, and typically moves a centre by 0.1 eV, or by 0.3 for an early metal's d and 0.7 for a metal's p."}, "notes": ["Our DFT code projects the states on free atoms' orbitals, made orthogonal by Löwdin's method, and our own script averages over energy, so counts and shares are approximate.", "A shell's centre is the mean energy of the middle 80% of its filled states, over all its element's atoms, and its marks are the means around their 10% and 90% points. Its count includes its share of the bonds, so a formally empty shell has one too.", "Energies are from the Fermi level, and states are counted down to −12 eV, or −17 for Y 4d. A shell may have gaps between its marks, so its centre is a mean and needn't be a level. Weight in a distant band can pull a mark far out, and the centre too.", "Densities of states are of both spins, and are converged to about 5%, except beside narrow peaks and in dips. Those at the Fermi level are averaged over about 0.1 eV, so beside a steep edge they take in its tail.", "The rest of the states lies in shells that aren't named, such as most elements' outer s, or in no orbital, as between the atoms. Most metals' empty p shells aren't projected on, so their neighbours' counts and shares take in part of that weight.", "The d shell of Y is wide enough to take in part of the neighbours' states, so its weight in the filled states and at the Fermi level can be too high.", "These states are calculated without spin–orbit coupling, which would split Os 5d."], "caution": "The crystal's structure or ground state is in some doubt; see the notes after the results.", "structure": {"cell": {"a": 5.27, "c": 8.915}, "sites": [["Y", "4f", "1/3", "2/3", 0.0657], ["Os", "2a", 0, 0, 0], ["Os", "6h", 0.8289, 0.6578, 0.25]], "relaxed_in": "r²SCAN", "starting_structure": "a calculated one from the Materials Project"}, "values": {"filled_shells": {"Y 4d": {"electrons_per_atom": 2.2, "centre_eV": -2.68, "lower_mark_eV": -5.3, "upper_mark_eV": -0.6}, "Os 5d": {"electrons_per_atom": 6.9, "centre_eV": -3.0, "lower_mark_eV": -5.2, "upper_mark_eV": -0.7}}, "states_at_the_fermi_level_per_eV_per_atom": 1.0, "mean_states_per_eV_per_atom_in_ranges_from_the_fermi_level": {"−1.5 to 0 eV": 0.85, "−0.3 to 0 eV": 0.9, "0 to 0.3 eV": 0.84, "0 to 1.5 eV": 0.8}, "shares_at_the_fermi_level_percent": {"Os 5d": 79, "Y 4d": 14, "the rest": 7}, "states_at_the_fermi_level_per_eV_per_atom_of_its_element": {"Y 4d": 0.41, "Os 5d": 1.19}}, "ground_state": {"method": "r²SCAN", "program": "our DFT code", "energy_above_hull_meV_per_atom": 0, "magnetic_order": "none"}, "notes_on_the_results": {"notes": ["Within 1.5 eV of the Fermi level the density of states, per eV and atom and averaged over about 0.1 eV, is highest (1.59) at +1.45 eV. Within 1.5 eV of the Fermi level it is lowest (0.31) at +0.90 eV.", "The remaining notes are on the crystal's structure and ground state.", "Learned potentials relaxed some other structures of this formula and put them higher, and DFT didn't calculate them, so one may still be lower."]}, "run_times": {"this_property": ["Our DFT code, r²SCAN single point with density of states (12 atoms, 256 k-points, 1,800-point k-mesh for the density of states): 20 s on 16 vCPUs (AMD EPYC)."]}}